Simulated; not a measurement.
{"formula": "CaMg2WN4", "space_group": "Pmn2_1", "property": "elastic stiffness", "method": {"name": "r²SCAN, from the stresses under strains of about 1% with the atoms relaxed, at 0 K", "program": "dft", "known_error": "In our tests of r²SCAN on semiconductors and insulators without moments, the bulk modulus was typically 6% from the measured one (167 crystals), and the shear modulus 4%, mostly too high (57)."}, "notes": ["The constants are the independent ones, in Voigt's notation, with x along a and y in the plane of a and b.", "The first three moduli are a polycrystal's, as Hill's means of Reuss's and Voigt's bounds, and they give the sound speeds and the Debye temperature. The hydrostatic bulk modulus is a single crystal's, in the limit of zero pressure. The minimum conductivity is Cahill's estimate of what vibrations alone would carry in the same solid fully disordered, at high temperature, and isn't the crystal's.", "An elastically stable crystal can still have unstable vibrations.", "The values leave out spin–orbit coupling.", "The remaining notes are on the crystal's structure and ground state.", "The gap in r²SCAN is typically 20 to 30% too narrow, by our tests."], "structure": {"cell": {"a": 7.197, "b": 5.845, "c": 5.335}, "sites": [["Ca", "2a", 0, 0.1694, 0], ["Mg", "4b", 0.2469, 0.3308, 0.4832], ["W", "2a", 0, 0.8134, 0.474], ["N", "2a", 0, 0.1323, 0.5401], ["N", "2a", 0, 0.7845, 0.1272], ["N", "4b", 0.2122, 0.6686, 0.5949]], "relaxed_in": "r²SCAN", "starting_structure": "a calculated one from the Alexandria database"}, "values": {"bulk_modulus_GPa": 116, "shear_modulus_GPa": 50.2, "young_modulus_GPa": 132, "poisson_ratio": 0.31, "elastically_stable": true, "elastic_constants_GPa": {"C11": 200, "C12": 115, "C13": 95.8, "C22": 163, "C23": 72.0, "C33": 147, "C44": 50.7, "C55": 71.7, "C66": 64.3}, "density_g_per_cm3": 4.86, "hydrostatic_bulk_modulus_GPa": 112, "bulk_modulus_bounds_GPa": [112, 119], "shear_modulus_bounds_GPa": [47.8, 52.5], "universal_anisotropy_index": 0.55, "bulk_over_shear_modulus": 2.31, "young_moduli_along_x_y_z_GPa": [101, 94.5, 98.1], "linear_compressibilities_along_x_y_z_per_TPa": [0.77, 3.58, 4.55], "longitudinal_sound_speed_km_per_s": 6.13, "transverse_sound_speed_km_per_s": 3.21, "mean_sound_speed_km_per_s": 3.59, "debye_temperature_K": 444, "minimum_lattice_thermal_conductivity_W_per_m_K": 1.2}, "ground_state": {"method": "r²SCAN", "program": "dft", "energy_above_hull_meV_per_atom": 1, "magnetic_order": "none"}, "run_times": {"this_property": ["r²SCAN relaxation in a fixed cell for the elastic constants, 7 runs (16 atoms, 96 k-points): from 14 s (1 step) to 26 s (5 steps) on 16 vCPUs (AMD EPYC), summing to 2.5 min."]}}